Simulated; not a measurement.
{"formula": "Cs2PbTa6Cl18", "space_group": "R-3", "property": "band gap", "method": {"name": "HSE06, without phonons or spin–orbit coupling, but for the values that name the coupling", "program": "dft", "known_error": "We have no test on such crystals, and in our tests on other compounds of early transition metals HSE06 was usually wider than the measured gap, mostly an edge of absorption, by 0.4 to 1.0 eV."}, "notes": ["HSE06's band edges were sought on its k-mesh, at points where the ground state's bands lie at or near their edges, and where its own levels pointed to a narrower gap. So a place that symmetry doesn't fix is usually taken from those bands, and is only rough.", "The change that spin–orbit coupling makes to the gap is from HSE06 made self-consistent with it.", "In our tests on five halides of Tl or Pb, HSE06's gap with the coupling was 0.4 to 1.0 eV narrower than the measured one.", "Coordinates of k are in the reciprocal axes of the conventional cell."], "structure": {"cell": {"a": 9.58, "c": 26.344}, "sites": [["Cs", "6c", 0, 0, 0.276], ["Pb", "3a", 0, 0, 0], ["Ta", "18f", 0.036, 0.1891, 0.5446], ["Cl", "18f", 0.0196, 0.2578, 0.936], ["Cl", "18f", 0.0426, 0.2263, 0.3932], ["Cl", "18f", 0.0637, 0.259, 0.1661]], "relaxed_in": "r²SCAN", "starting_structure": "a measured one from the Crystallography Open Database"}, "values": {"band_gap_eV": 1.96, "gap_type": "indirect", "valence_top_at": "zone-boundary point k = (0, 0, 1.5)", "conduction_bottom_at": "near k = (0.04, 0.21, 0.72)", "least_direct_gap_eV": 2.01, "least_direct_gap_at": "near k = (0, 0.19, 1.17)", "band_gap_with_spin_orbit_eV": 1.72, "least_direct_gap_with_spin_orbit_eV": 1.83}, "ground_state": {"method": "r²SCAN", "program": "dft", "energy_above_hull_meV_per_atom": 0, "band_gap_eV": 1.54, "band_gap_with_spin_orbit_eV": 1.36, "magnetic_order": "none"}, "notes_on_the_results": {"notes": ["At their nearest, the two edges' k-points lie 0.26 Å⁻¹ apart."]}, "run_times": {"this_property": ["HSE06 single point with band energies, 2 runs (27 atoms): 35 s (9 k-points, bands at 3 k-points) and 53 s (16 k-points, bands at 4 k-points) on 16 vCPUs (AMD EPYC).", "HSE06+SOC single point with band energies (27 atoms, 9 k-points, bands at 3 k-points): 3.4 min on 32 vCPUs (AMD EPYC).", "Together these used 2.2 vCPU-hours."]}}